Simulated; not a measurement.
{"formula": "AgNpO4", "space_group": "P2_1/c", "property": "refractive index and optical absorption", "method": {"name": "r²SCAN with spin–orbit coupling, by independent particles, with the shift that would give HSE06's gap without the coupling, and without excitons, local fields or phonons", "program": "dft", "known_error": "In our tests it missed 15 measured gaps of compounds of Tl, Pb or Bi by 0.4 eV on average, mostly too low, and eight refractive indices were 4% too high."}, "notes": ["Each transition is smeared by 0.1 eV, which limits how well an onset is placed.", "The remaining notes are on the crystal's structure and ground state.", "Where empty 5f levels set the gap, that in r²SCAN can be far narrower than a hybrid functional's, and we haven't tested it against measurement.", "With spin–orbit coupling a gap in r²SCAN is usually too narrow, so it needn't be nearer the real one than the gap without."], "caution": "Some of these results are doubtful; see the notes after them.", "structure": {"cell": {"a": 5.855, "b": 5.349, "c": 6.024, "beta": 108.16}, "sites": [["Ag", "2a", 0, 0, 0], ["Np", "2d", 0.5, 0, 0.5], ["O", "4e", 0.209, 0.1603, 0.4342], ["O", "4e", 0.3695, 0.6977, 0.7081]], "relaxed_in": "r²SCAN", "starting_structure": "a calculated one from the Alexandria database"}, "values": {"refractive_index_at_long_wavelengths": 2.55, "electronic_permittivity": 6.51, "refractive_index_at_589_nm": 2.92, "refractive_index_at_589_nm_by_polarisation": {"at 23° from c": 2.5, "along b": 2.69, "at 41° from a": 3.56}, "birefringence_at_long_wavelengths": 0.556, "birefringence_at_589_nm": 1.062, "abbe_number": null, "onset_of_direct_absorption_at_1_per_μm_eV": 1.91, "onset_above_band_gap_eV": 0.11, "onset_of_direct_absorption_at_10_per_μm_eV": 1.92, "direct_absorption_at_589_nm_per_μm": 30, "efficiency_of_an_ideal_solar_cell_0.5_μm_thick_by_direct_absorption_percent": 23.0}, "ground_state": {"method": "r²SCAN", "program": "dft", "energy_above_hull_meV_per_atom": 29, "magnetic_order": "none"}, "notes_on_the_results": {"notes": ["Every transition is moved up by 1.49 eV, which without the coupling would make the least direct gap 2.04 eV, as in HSE06. The coupling narrows r²SCAN's least direct gap by 0.13 eV, to 0.42 eV, which the shift makes 1.91 eV. It narrows r²SCAN's band gap by 0.17 eV, and the same change turns the 1.98 eV in HSE06 into 1.81 eV.", "The absorption at 589 nm is rough: near that height above the edge, a sum on this k-mesh without the coupling can give over three times the converged absorption. The absorption that is given below without the coupling is the converged one.", "All polarisations reach 1 per μm together, at 1.91 eV.", "Up to 9 eV, the mean ε₂, smoothed by 0.1 eV, has peaks of 6.9 at 2.1 eV, 3.9 at 2.8 eV, 4.4 at 6.4 eV and 4.4 at 8.5 eV.", "Light of 589 nm lies above the direct gap, so the index there is the real part of a complex one, which we haven't tested and which can change fast with the wavelength. The mean index doesn't rise from 656 nm to 486, where it is 3.58 and 2.42, so it has no Abbe number.", "Sunlight (AM1.5G) offers 19.4 mA/cm² above the band gap of 1.81 eV, of which a film 500 nm thick on a mirror, with no reflection at its front, absorbs 16.6 by direct transitions. With only the radiative loss of a perfect absorber with that gap, a film's efficiency would be 23.0%. That is as uncertain as the absorption near the edge.", "Without the coupling, by the same functional and shift, absorption would reach 1 per μm at 2.09 eV, which is 0.11 eV above its band gap of 1.98 eV; the spread between polarisations would be 0.22 eV; at 589 nm the absorption would be 1.4 per μm and the index 2.94; a film's efficiency would be 19.0%.", "With an empty 5f shell, the real absorption can begin far under HSE06's gap. UO₃'s begins about 1 eV under it (Wei et al., Chem. Sci. 16, 6744, 2025), and uranyl salts absorb from 2.5 eV (Skrodzki et al., Sci. Rep. 8, 11629, 2018), though our HSE06 gives UO₂F₂ a gap of 5.0 eV. The shift exceeds the unshifted direct gap with the coupling, so the strength of the absorption near the edge is uncertain. r²SCAN misplaces the f levels of Np, so the transitions from or to them are unreliable.", "HSE06's own gap with the coupling is 1.59 eV, where this spectrum takes 1.81."]}, "run_times": {"this_property": ["r²SCAN single point (12 atoms, 60 k-points): 16 s on 4 vCPUs (AMD EPYC).", "HSE06 single point with band energies (12 atoms, 90 k-points, bands at 8 k-points): 3.1 min on 16 vCPUs (AMD EPYC).", "r²SCAN+SOC single point with band energies (12 atoms, 90 k-points, with a search for the band edges over many further k-points): 3.0 min on 16 vCPUs (AMD EPYC).", "r²SCAN+SOC ground state and band symmetries (12 atoms, 144 k-points): 54 s on 16 vCPUs (AMD EPYC).", "r²SCAN+SOC single point with independent-particle optics (12 atoms, 300 k-points, 2,400-point k-mesh for the optics, 126 empty bands): 22 min on 32 vCPUs (AMD EPYC).", "r²SCAN single point with independent-particle optics (12 atoms, 300 k-points, 2,400-point k-mesh for the optics, 63 empty bands): 3.5 min on 16 vCPUs (AMD EPYC).", "r²SCAN single point with independent-particle optics (12 atoms, 200 k-points, 63 empty bands, k·p interpolation between the k-points): 10 min on 4 vCPUs (AMD EPYC).", "Together these used 15 vCPU-hours."]}}